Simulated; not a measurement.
{"formula": "LaRh", "space_group": "Pnma", "property": "plasma frequency and Fermi velocity", "method": {"name": "r²SCAN", "program": "The DFT code and BoltzTraP2 26.3.1", "known_error": "In our tests on 28 metals, its plasma frequencies missed the measured ones by 13% in the median and were mostly too high, most of all in the magnets Fe and FeSn, at 1.7 and 2.6 times the measured."}, "notes": ["BoltzTraP2 interpolated the bands from 1248 irreducible k-points. The sums over the Fermi surface are at 300 K, without spin–orbit coupling. The plasma frequency is Drude's, unscreened. All electrons are taken to have one mean free path λ, which isn't calculated. Correlations that make electrons heavier are left out."], "structure": {"cell": {"a": 7.645, "b": 4.151, "c": 5.959}, "sites": [["La", "4c", 0.1783, 0.25, 0.1506], ["Rh", "4c", 0.0561, 0.25, 0.6562]], "relaxed_in": "r²SCAN", "starting_structure": "a calculated one from the Alexandria database"}, "values": {"plasma_frequency_eV": 2.64, "rms_fermi_velocity_1e5_m_per_s": 4.27, "resistivity_times_mean_free_path_1e-16_ohm_m2": 32.2, "lowest_plasma_frequency_eV": 2.14, "highest_plasma_frequency_eV": 3.14, "resistivity_times_mean_free_path_along_best_axis_1e-16_ohm_m2": 24.4, "resistivity_times_mean_free_path_along_worst_axis_1e-16_ohm_m2": 45.0}, "ground_state": {"method": "r²SCAN", "program": "dft", "energy_above_hull_meV_per_atom": 62, "magnetic_order": "none"}, "notes_on_the_results": {"notes": ["The plasma frequency is 3.14 eV along b, 2.53 along a and 2.14 along c, with a root mean square of 2.64. On their own k-mesh, these sums have 0.34 states per eV and atom at the Fermi level.", "The resistivity times λ is 24.4 × 10⁻¹⁶ Ω m² along b, 33.4 along a and 45.0 along c, with a harmonic mean of 32.2.", "The remaining notes are on the crystal's structure and ground state.", "The crystal lies 62 meV per atom above another structure of this formula, one from Alexandria in space group P6_3/mmc.", "Another structure of this formula, one from the Materials Project in space group Cmcm, lies 19 meV per atom below the crystal."]}, "run_times": {"this_property": ["r²SCAN single point with band energies (8 atoms, 240 k-points, bands at 84 k-points): 19 s on 4 vCPUs (Intel Xeon).", "r²SCAN single point with band energies, 6 runs (8 atoms, 240 k-points): from 9 s (bands at 192 k-points) to 28 s (bands at 1,248 k-points) on 16 vCPUs (Intel Xeon), summing to 1.9 min.", "BoltzTraP2, band interpolation and Boltzmann transport, 4 runs (8 atoms, 5 bands): from 2 s (84 irreducible k-points) to 7 s (1,248 irreducible k-points) on 4 vCPUs (AMD EPYC), summing to 14 s.", "Together these used 32 vCPU-minutes."]}}